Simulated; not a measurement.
{"formula": "GeS", "space_group": "P2_1/m", "property": "Seebeck coefficient against doping and temperature", "of": {"carriers": "electrons"}, "method": {"name": "Boltzmann equation at a constant relaxation time, on HSE06's bands with spin–orbit coupling, as our own script fitted them to its levels and r²SCAN's", "program": "The DFT code and BoltzTraP2 26.3.1", "known_error": "In our tests on 16 doped crystals with gaps under 1 eV in r²SCAN, it missed 66 measured coefficients by 20 μV/K in the median, and nine in ten by under 70."}, "notes": ["BoltzTraP2 interpolated the bands from 618 k-points that symmetry leaves distinct, and misses further points near the edges by about 1 meV.", "The undoped values hang on the gap, and the coefficient above all on the assumption that electrons and holes have the same relaxation time. At 300 K they hold only for a perfect crystal, since a real one's defects can outnumber so few carriers.", "Each mass is that of one parabolic band with as many electrons and the same conductivity or Seebeck coefficient. Those are of the electrons alone, and count the undoped crystal's own among them.", "The values without an axis are for grains of all orientations side by side. In so low a symmetry the axes are the conductivity's principal ones, which are found anew at each doping and temperature.", "While one sign of carrier conducts, the coefficient depends on how the relaxation time changes with energy, and not on its length. The second set of values has scattering in proportion to the density of states, which in doped crystals missed measurements by more, nearly always falling short, and sometimes had the wrong sign.", "Doping only moves the Fermi level in the static crystal's bands, which is crude at 10²¹ per cm³. Phonon drag and polarons are left out, and whether the crystal can be so doped or so heated isn't calculated."], "caution": "Some of these results are doubtful; see the notes after them.", "values": {"net_doping_per_cm3": [1e+18, 1e+19, 1e+20, 1e+21], "seebeck_coefficient_microvolt_per_K": {"300 K": [-329, -149, -42, null], "600 K": [-392, -230, -83, null], "900 K": [-132, -268, -122, null]}, "seebeck_coefficient_with_scattering_by_density_of_states_microvolt_per_K": {"300 K": [-277, -108, -17, null], "600 K": [-351, -178, -38, null], "900 K": [-215, -216, -62, null]}, "seebeck_coefficient_by_axis_microvolt_per_K": {"best conducting": {"300 K": [-332, -152, -44, null], "600 K": [-399, -234, -87, null], "900 K": [-141, -274, -128, null]}, "second": {"300 K": [-325, -145, -38, null], "600 K": [-389, -223, -76, null], "900 K": [-152, -262, -113, null]}, "third": {"300 K": [-334, -154, -42, null], "600 K": [-366, -234, -84, null], "900 K": [1, -257, -125, null]}}, "conductivity_over_relaxation_time_1e18_per_ohm_m_s": {"300 K": [0.13, 1.3, 11, null], "600 K": [0.13, 1.2, 10, null], "900 K": [0.34, 1.2, 9.9, null]}, "conductivity_over_relaxation_time_by_axis_1e18_per_ohm_m_s": {"best conducting": {"300 K": [0.19, 1.9, 17, null], "600 K": [0.19, 1.8, 16, null], "900 K": [0.51, 1.8, 16, null]}, "second": {"300 K": [0.18, 1.7, 13, null], "600 K": [0.16, 1.5, 12, null], "900 K": [0.41, 1.4, 12, null]}, "third": {"300 K": [0.027, 0.27, 2.4, null], "600 K": [0.029, 0.26, 2.4, null], "900 K": [0.097, 0.26, 2.3, null]}}, "undoped_seebeck_coefficient_microvolt_per_K": {"300 K": -13, "600 K": -14, "900 K": -17}, "undoped_seebeck_coefficient_with_scattering_by_density_of_states_microvolt_per_K": {"300 K": -254, "600 K": -173, "900 K": -154}, "undoped_seebeck_coefficient_by_axis_microvolt_per_K": {"best conducting": {"300 K": -71, "600 K": -40, "900 K": -25}, "second": {"300 K": -27, "600 K": -29, "900 K": -41}, "third": {"300 K": 285, "600 K": 158, "900 K": 108}}, "undoped_conductivity_over_relaxation_time_1e18_per_ohm_m_s": {"300 K": 0.00015, "600 K": 0.038, "900 K": 0.31}, "undoped_conductivity_over_relaxation_time_by_axis_1e18_per_ohm_m_s": {"best conducting": {"300 K": 0.00021, "600 K": 0.054, "900 K": 0.47}, "second": {"300 K": 0.00019, "600 K": 0.047, "900 K": 0.37}, "third": {"300 K": 5e-05, "600 K": 0.012, "900 K": 0.098}}, "undoped_carriers_of_each_sign_per_cm3": {"300 K": 590000000000000.0, "600 K": 1.7e+17, "900 K": 1.5e+18}, "fermi_level_above_the_conduction_band_bottom_eV": {"300 K": [-0.03, 0.05, 0.25, null], "600 K": [-0.12, 0.01, 0.24, null], "900 K": [-0.18, -0.05, 0.21, null]}, "conductivity_mass_in_electron_masses": {"300 K": [0.21, 0.22, 0.27, null], "600 K": [0.23, 0.23, 0.27, null], "900 K": [0.25, 0.25, 0.28, null]}, "seebeck_mass_in_electron_masses": {"300 K": [0.28, 0.28, 0.3, null], "600 K": [0.28, 0.29, 0.31, null], "900 K": [0.3, 0.3, 0.33, null]}, "highest_power_factor_over_relaxation_time_1e10_W_per_m_K2_s": {"300 K": 2.8, "600 K": 7.7, "900 K": 19}, "doping_at_that_power_factor_per_cm3": {"300 K": 1e+19, "600 K": 4e+19, "900 K": 4e+20}, "seebeck_coefficient_at_that_power_factor_microvolt_per_K": {"300 K": -134, "600 K": -133, "900 K": -77}, "with_a_coefficient_of_at_least_100_microvolt_per_K": {"highest_power_factor_over_relaxation_time_1e10_W_per_m_K2_s": {"900 K": 15}, "doping_at_that_power_factor_per_cm3": {"900 K": 2e+20}, "seebeck_coefficient_at_that_power_factor_microvolt_per_K": {"900 K": -101}}, "gap_of_these_bands_eV": 0.47}, "structure": {"cell": {"a": 4.495, "b": 3.636, "c": 5.639, "beta": 110.66}, "sites": [["Ge", "2e", 0.2421, 0.25, 0.389], ["S", "2e", 0.1326, 0.25, 0.7771]], "relaxed_in": "r²SCAN+rVV10", "starting_structure": "a calculated one from the Alexandria database"}, "ground_state": {"method": "r²SCAN+rVV10", "program": "dft", "energy_above_hull_meV_per_atom": 50, "magnetic_order": "none"}, "notes_on_the_results": {"notes": ["The bands are r²SCAN's, corrected by a fit to HSE06's own levels at 76 k-points. Near the edges the fit misses a point that is left out of it by about 3 meV, on average.", "The bands have a gap of 0.47 eV, against a gap of 0.24 eV in r²SCAN with spin–orbit coupling.", "Within 0.3 eV of their bottom, the conduction bands have minima at the zone-boundary point k = (0.5, 0, 0) (one valley). Here k is in the reciprocal axes of the conventional cell. Valleys with a barrier of under 15 meV between them count as one.", "The undoped crystal's own electrons and holes change the coefficient by 10 μV/K or more up to 10¹⁸ per cm³ at 600 K and up to 10¹⁹ at 900 K, and the second set's often at heavier doping and lower temperature too. Those values hang on the gap, and on giving electrons and holes the same relaxation time.", "A null Seebeck coefficient at one doping is where the Fermi level would lie over 0.5 eV beyond the gap, which wasn't calculated.", "The highest power factor is sought among the dopings of 10¹⁷ to 10²¹ per cm³ that give the coefficient the carriers' own sign, and leave the Fermi level within 0.5 eV of the gap. At 900 K it is still rising at one of those limits. At 900 K its coefficient is under 100 μV/K in size, so the carriers' own conduction of heat would leave a poor thermoelectric.", "The remaining notes are on the crystal's structure and ground state.", "Another structure of this formula, a measured one (COD 2107064) in space group Pnma, whose strongest bonds, judged by their lengths, form layers, lies 30 meV per atom below the crystal.", "In r²SCAN+rVV10, a gap as narrow as this crystal's is often half the real one, or less."]}, "run_times": {"this_property": ["r²SCAN single point, 2 runs (4 atoms): 4 s (96 k-points) and 8 s (420 k-points) on 4 vCPUs (AMD EPYC).", "r²SCAN single point with band energies, 4 runs (4 atoms, 270 k-points): from 5 s (bands at 20 k-points) to 10 s (bands at 390 k-points) on 4 vCPUs (AMD EPYC), summing to 29 s.", "r²SCAN+SOC single point with band energies, 3 runs (4 atoms, 210 k-points): from 9 s (bands at 129 k-points) to 11 s (bands at 207 k-points) on 16 vCPUs (AMD EPYC), summing to 31 s.", "r²SCAN+SOC single point with band energies, 3 runs (4 atoms, 210 k-points): from 11 s (bands at 7 k-points) to 13 s (bands at 28 k-points) on 4 vCPUs (AMD EPYC), summing to 35 s.", "Gaussian-process model of a hybrid's correction to the bands, 3 runs: 2 s each on 4 vCPUs (AMD EPYC), summing to 6 s.", "HSE06+SOC single point with band energies, 2 runs (4 atoms, 72 k-points, light settings): 24 s (bands at 20 k-points) and 26 s (bands at 28 k-points) on 16 vCPUs.", "BoltzTraP2, band interpolation and Boltzmann transport (4 atoms, 3 bands, 618 irreducible k-points): 11 s on 4 vCPUs (AMD EPYC).", "BoltzTraP2, band interpolation and search for valleys (4 atoms, 3 bands, 618 irreducible k-points): 9 s on 4 vCPUs (AMD EPYC).", "Together these used 28 vCPU-minutes."]}}